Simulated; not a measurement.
{"formula": "AgB2S4O16", "space_group": "P-1", "property": "electronic permittivity and Born charges", "method": {"name": "HSE06 perturbation theory, with the ions held, on the structure from r²SCAN, in its magnetic order", "program": "dft", "known_error": "In our tests of HSE06 on 15 magnetic insulators, beside four in which it gave no value or didn't finish, the electronic permittivity was typically 6% from the measured one, and no crystal's mean error was much over 10%, except in two compounds of Eu, whose values were 20 and 51% too high, but no tested crystal had a moment on a 4d or 5d metal."}, "notes": ["The indices and the reflectance, at normal incidence, hold well below the gap and above the vibrations, and the polarisability is by Clausius and Mossotti's relation. A single permittivity is a mean over directions, and the single index and the reflectance follow from the mean electronic permittivity. The principal indices are listed lowest first, and the birefringence is their spread.", "Tensors have x along a and y in the plane of a and b, and a Born tensor is that of the atom at its site's listed position, with a row for each direction of the field. An element's sites are numbered in the structure's order.", "The structure's stability wasn't tested in HSE06.", "The remaining notes are on the crystal's structure and ground state.", "r²SCAN can choose the wrong magnetic order, or give one to a crystal that really has none."], "caution": "Some of these results are doubtful; see the notes after them.", "values": {"electronic_permittivity": 2.58, "refractive_index": 1.61, "principal_refractive_indices": [1.498, 1.611, 1.705], "birefringence": 0.207, "reflectance_below_the_gap": 0.054, "electronic_polarisability_Å3_per_formula_unit": 24.6, "electronic_permittivity_tensor": [[2.37, 0.02, 0.22], [0.02, 2.65, -0.17], [0.22, -0.17, 2.72]], "born_charges_e": [{"site": "Ag", "mean": 2.48, "tensor": [[2.23, 0.04, 0.54], [-0.07, 2.24, -0.37], [0.68, -0.59, 2.97]]}, {"site": "B", "mean": 2.81, "tensor": [[2.06, -0.02, 0.55], [0.12, 3.3, -0.53], [-0.15, 0.37, 3.07]]}, {"site": "S1", "mean": 3.89, "tensor": [[2.88, 0.07, 0.71], [0.14, 4.19, -1.37], [-0.11, -0.54, 4.6]]}, {"site": "S2", "mean": 3.86, "tensor": [[3.97, -0.5, -0.26], [0.57, 3.62, 0.38], [0.78, -0.44, 3.98]]}, {"site": "O1", "mean": -1.45, "tensor": [[-1.92, 0.28, -0.7], [-0.19, -0.77, -0.21], [-1.23, 0.21, -1.65]]}, {"site": "O2", "mean": -1.54, "tensor": [[-0.61, 0, -0.14], [-0.53, -1.8, 1.38], [0.5, 1.11, -2.2]]}, {"site": "O3", "mean": -1.75, "tensor": [[-1.37, 0.64, -0.71], [1.0, -2.1, 1.25], [-0.69, 0.89, -1.78]]}, {"site": "O4", "mean": -1.55, "tensor": [[-1.25, -0.29, 0.43], [-0.6, -1.63, 0.81], [0.64, 0.72, -1.77]]}, {"site": "O5", "mean": -1.57, "tensor": [[-1.03, -0.32, -0.5], [-0.25, -1.62, -0.52], [-0.35, -0.94, -2.06]]}, {"site": "O6", "mean": -1.05, "tensor": [[-1.14, -0.3, -0.12], [-0.38, -1.1, 0.13], [-0.07, 0.04, -0.9]]}, {"site": "O7", "mean": -1.69, "tensor": [[-1.05, 0.08, -0.1], [0.02, -2.42, -0.98], [-0.11, -0.99, -1.59]]}, {"site": "O8", "mean": -1.21, "tensor": [[-1.65, 0.33, 0.59], [0.15, -0.79, -0.17], [0.45, -0.14, -1.19]]}]}, "structure": {"cell": {"a": 5.533, "b": 7.157, "c": 8.347, "alpha": 74.27, "beta": 69.74, "gamma": 85.89}, "sites": [["Ag", "1a", 0, 0, 0], ["B", "2i", 0.1031, 0.2705, 0.4766], ["S", "2i", 0.0865, 0.4361, 0.7351], ["S", "2i", 0.2686, 0.9943, 0.2981], ["O", "2i", 0.0804, 0.0784, 0.2137], ["O", "2i", 0.0769, 0.7063, 0.1082], ["O", "2i", 0.1152, 0.4334, 0.3237], ["O", "2i", 0.1668, 0.7965, 0.429], ["O", "2i", 0.2174, 0.3328, 0.5888], ["O", "2i", 0.2772, 0.5375, 0.7574], ["O", "2i", 0.2793, 0.1198, 0.4172], ["O", "2i", 0.478, 0.0326, 0.8117]], "relaxed_in": "r²SCAN", "starting_structure": "a guess, made by putting other elements into another crystal's structure, and relaxing or resizing it with learned potentials"}, "ground_state": {"method": "r²SCAN", "program": "dft", "energy_above_hull_meV_per_atom": 0, "magnetic_order": "ferromagnetic", "kind_of_order_is_decided_in_this_method": false}, "notes_on_the_results": {"notes": ["Where the gap without exact exchange is narrow or closed, as it is here, HSE06's electronic permittivity can be far off.", "The remaining notes are on the crystal's structure and ground state.", "The magnetic order is undecided, since the lowest states are too close to rank with confidence.", "The gap depends on the order: in r²SCAN and on the same k-points, another state, with opposed spins and no net moment, has a gap that is 0.06 eV wider.", "Without a U, the gap in r²SCAN of a compound with moments on an open d shell can be several times too narrow."]}, "run_times": {"this_property": ["HSE06 single point (23 atoms, 36 k-points, spin-polarised): 58 s on 16 vCPUs (AMD EPYC).", "HSE06 DFPT permittivity and Born charges with their ground state (23 atoms, 36 k-points, further k-points of its own for the field's response, spin-polarised): 6.7 min on 32 vCPUs (AMD EPYC).", "Together these used 3.8 vCPU-hours."]}}